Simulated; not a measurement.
{"formula": "HgCdTe2", "space_group": "P-4m2", "property": "core-level binding energy in X-ray photoemission", "of": {"line": "Te 3d5/2"}, "method": {"name": "HSE06 without the valence electrons' spin–orbit coupling, with a core electron taken out of one atom in a supercell of 32 atoms, and the valence electrons relaxed (ΔSCF)", "program": "dft", "known_error": "In our tests without moments, this calculation in HSE06 put 15 measured lines of elements past Ti too low by 0.4 to 2.8 eV, so only differences between one element's crystals should be set against measurements."}, "notes": ["The hole leaves the supercell charged. The DFT code adds 0.19 eV for its periodic images, with the electrons' permittivity of 10.6 to 10.8 that it gives in r²SCAN.", "Counted from the valence band's top, an energy tells as much of that top as of the atom's charge, and a spectrum that is counted from the Fermi level would lie higher.", "If the valence band's top is mainly of the p states of Te, spin–orbit coupling would raise it, and the energy with it, by tenths of an eV.", "The energies are the calculation's own, with no measured line to set their scale. In the supercell, the DFT code's search for a lower state of the electrons was off. Satellites, vibrations and surfaces are left out.", "The remaining notes are on the crystal's structure and ground state.", "The ground state's two gaps alone don't show whether spin–orbit coupling has inverted the bands.", "With spin–orbit coupling a gap in r²SCAN+rVV10 is usually too narrow, unless the bands are inverted, so it needn't be nearer the real one than the gap without."], "caution": "The crystal's structure or ground state is in some doubt; see the notes after the results.", "values": {"binding_energy_from_the_valence_band_top_eV": 569.0, "counted_from": "the valence band's top"}, "structure": {"cell": {"a": 4.615, "c": 6.511}, "sites": [["Hg", "1a", 0, 0, 0], ["Cd", "1c", 0.5, 0.5, 0.5], ["Te", "2g", 0, 0.5, 0.2511]], "relaxed_in": "r²SCAN+rVV10", "starting_structure": "an ordered model of a disordered alloy, made by putting other elements into a structure from the Materials Project or the Crystallography Open Database and relaxing it with the learned potential PET-OMat"}, "ground_state": {"method": "r²SCAN+rVV10", "program": "dft", "energy_above_hull_meV_per_atom": 5, "magnetic_order": "none"}, "notes_on_the_results": {"notes": ["The same calculation in plain r²SCAN gives 571.91 eV. Part of that difference is the core's own, and alike in all of the element's crystals.", "The remaining notes are on the crystal's structure and ground state.", "In r²SCAN+rVV10, a gap as narrow as this crystal's is often half the real one, or less."]}, "run_times": {"this_property": ["HSE06 single point (4 atoms, 64 k-points): 13 s on 16 vCPUs (AMD EPYC).", "r²SCAN DFPT permittivity and Born charges with their ground state (4 atoms, 256 k-points, 1,372-point k-mesh for the density and further k-points of its own for the field's response): 79 s on 4 vCPUs (AMD EPYC).", "pydefect, image-charge correction: 2 s on 4 vCPUs (AMD EPYC).", "HSE06 ΔSCF core-level binding energy from a ground state and a spin-polarised core-hole run (32 atoms, 2×2×2 k-mesh): 20 min on 32 vCPUs (AMD EPYC).", "r²SCAN+rVV10 single point (4 atoms, 64 k-points): 5 s on 4 vCPUs (AMD EPYC).", "r²SCAN single point (4 atoms, 64 k-points): 5 s on 4 vCPUs (AMD EPYC).", "r²SCAN ΔSCF core-level binding energy from a ground state and a spin-polarised core-hole run (32 atoms, 2×2×2 k-mesh): 51 s on 16 vCPUs (AMD EPYC).", "Together these used 11 vCPU-hours."]}}